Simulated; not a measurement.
{"formula": "Zn5Al3", "space_group": "Cmmm", "property": "electric field gradients and quadrupole couplings", "method": {"name": "r²SCAN", "program": "dft", "known_error": "In our tests on 74 crystals, 83 quadrupole couplings of various elements lay typically 10% from the measured ones, and within 25% four times in five, though small ones can be far off."}, "notes": ["The gradients are for atoms at rest. Vzz is the tensor's principal value of largest size. A coupling is the size of eQVzz/h, for the isotope's tabulated quadrupole moment Q (Stone, IAEA, INDC(NDS)-0833, 2021). A site's number counts its element's sites in the structure's order."], "caution": "Some of these results are doubtful; see the notes after them.", "structure": {"cell": {"a": 7.838, "b": 7.854, "c": 3.925}, "sites": [["Zn", "2a", 0, 0, 0], ["Zn", "4e", 0.25, 0.25, 0], ["Zn", "4h", 0.2516, 0, 0.5], ["Al", "2b", 0.5, 0, 0], ["Al", "4j", 0, 0.2453, 0.5]], "relaxed_in": "r²SCAN", "starting_structure": "a calculated one from the Alexandria database"}, "values": {"sites": {"Zn1": {"Vzz_1e21_V_per_m2": 0.91, "asymmetry": 0.08, "isotope": "67Zn", "quadrupole_coupling_size_MHz": 2.67, "highest_NQR_line_MHz": 0.8}, "Zn2": {"Vzz_1e21_V_per_m2": -0.91, "asymmetry": 0.79, "isotope": "67Zn", "quadrupole_coupling_size_MHz": 2.7, "highest_NQR_line_MHz": 0.738}, "Zn3": {"Vzz_1e21_V_per_m2": -0.65, "asymmetry": 0.84, "isotope": "67Zn", "quadrupole_coupling_size_MHz": 1.93, "highest_NQR_line_MHz": 0.524}, "Al1": {"Vzz_1e21_V_per_m2": 0.4, "asymmetry": 0.17, "Vzz_axis": "along a", "isotope": "27Al", "quadrupole_coupling_size_MHz": 1.4, "highest_NQR_line_MHz": 0.419}, "Al2": {"Vzz_1e21_V_per_m2": 0.27, "asymmetry": 0.03, "Vzz_axis": "along a", "isotope": "27Al", "quadrupole_coupling_size_MHz": 0.959, "highest_NQR_line_MHz": 0.288}}}, "ground_state": {"method": "r²SCAN", "program": "dft", "energy_above_hull_meV_per_atom": 42, "magnetic_order": "none"}, "notes_on_the_results": {"notes": ["At Al2, a coarser mesh of k-points changes the gradient by 14%.", "By Löwdin's projections, Al1's p orbital along the axis of Vzz holds 1.07 electrons, and the two across it 0.86 each on average; Al2's p orbital along the axis of Vzz holds 1.05 electrons, and the two across it 0.97 each on average. These counts move charge from anions to cations, so they compare only between sites with like neighbours, and to about 0.03 electron. In our tests such counts followed large changes of a gradient, but not always those of about 10%.", "At Zn1, Zn2 and Zn3, a coarser mesh of k-points may change the gradient by up to a quarter, or by 0.04 × 10²¹ V/m² where it is small.", "Where the asymmetry is near 1, Vzz's sign and axis say little."]}, "run_times": {"this_property": ["r²SCAN single point with electric field gradients, 2 runs (8 atoms): 10 s (1,584 k-points) and 17 s (3,328 k-points) on 16 vCPUs (AMD EPYC).", "r²SCAN single point (8 atoms, 800 k-points): 21 s on 4 vCPUs (AMD EPYC).", "Together these used 8.6 vCPU-minutes."]}}